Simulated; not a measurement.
{"material": "amorphous As₂₅Ge₂₄Te₅₁", "family": "infrared chalcogenide glasses", "design": {"base": "Te", "second": "As", "second_percent": 25, "third": "Ge", "third_percent": 24, "fourth": null, "fourth_percent": 0}, "nominal_atomic_percent": {"As": 25.0, "Ge": 24.0, "Te": 51.0}, "method": "One cell of this glass, which learned potentials quenched from the melt and DFT then relaxed. One cell's values scatter about the glass's. The melts were cooled under a load, which was chosen to bring six trial glasses near their measured densities. So fast a quench leaves more disorder than a real glass has, and the composition may really crystallise or unmix. VASP then calculated the cells in r²SCAN+rVV10 at one k-point, without spin. A learned potential proposes how the ions follow a strain or a field, and directions in which it slides are pinned. That can leave one cell's modulus a fifth too high. The moduli are Voigt's averages, an upper bound. Neighbours are counted within 0.4 Å of the sum of their covalent radii but not across four-membered rings, and their means are over the atoms. The mean bond length averages each kind of bond's median. The formation energy is from the elements' crystals and molecules, with no correction. The electrons' responses are plain r²SCAN's. The spectrum is of independent electrons on a finer mesh, with the empty bands raised by HSE06's shift. Tauc's line is fitted where α is 100,000 to 400,000 per cm. The index is at 1550 nm, from that spectrum alone. The index leaves out the defects' absorption, below the Tauc gap or under 0.25 eV in r²SCAN. A nearly gapless cell's index can be a fifth from the others'.", "check_against_measurements": {"summary": "Against measurements on chalcogenide films and glasses, this method's mean error, and its root-mean-square error in a change, were: density 3% low and 4% (32 cases, and 1 with no value); Young's modulus 14% low and 20% (32 cases); index 7% high and 11% (18 cases); dielectric constant κ 4% high and 24% (8 cases, and 2 with no value); Tauc gap 22% low and 29% (27 cases). Over amorphous materials of all sorts, they were 1% high and 2% for 50 bond lengths, and 1% high and 13% for 53 coordination numbers. Between like materials the Tauc gap did no better than predicting no change. There were too few cases to judge dielectric constant κ. No formation energy or thermal conductivity was compared.", "properties": {"density": {"bar": "met", "least_change_taken_as_resolved": "10%"}, "Young's modulus": {"bar": "missed, with an error in a change of 20%, against a bar of 13% and 44% for predicting no change", "least_change_taken_as_resolved": "22%"}, "refractive index": {"bar": "missed, with an error in a change of 11%, against a bar of 3.5% and 22% for predicting no change", "least_change_taken_as_resolved": "13%"}, "mean bond length": {"bar": "missed, with an error in a change of 2.7% among films, against a bar of 2% and 22% for predicting no change", "least_change_taken_as_resolved": "4%"}, "mean coordination number": {"bar": "missed, with an error in a change of 13% (15% among films), against a bar of 10% and 69% for predicting no change", "least_change_taken_as_resolved": "17%"}}, "failed": {"Tauc gap, between like materials": "an error in a change of 29%, against a bar of 9% and 24% for predicting no change"}}, "atoms_in_the_cell": {"As": 26, "Ge": 25, "Te": 53}, "density_g_per_cm3": 5.254, "youngs_modulus_gpa": 23.626, "mean_coordination": 2.731, "mean_bond_length_angstrom": 2.599, "formation_energy_ev_per_atom": 0.074, "bulk_modulus_gpa": 16.221, "shear_modulus_gpa": 9.396, "failures": [], "structure_from_the_learned_potential": {"cubic_cell_side_angstrom": 14.832, "positions_angstrom": {"As": [[7.296, 8.813, 5.199], [7.385, 9.819, 11.357], [10.306, 12.202, 12.41], [11.82, 10.483, 11.415], [7.411, 3.472, 7.218], [8.731, 11.704, 10.509], [7.434, 8.013, 1.392], [8.615, 4.25, 1.564], [7.101, 1.35, 1.742], [13.414, 0.431, 6.323], [10.218, 9.814, 3.257], [6.634, 13.095, 4.26], [10.396, 4.682, 11.048], [1.885, 0.649, 14.369], [10.331, 10.142, 9.445], [3.921, 8.975, 12.051], [12.486, 9.213, 2.431], [1.987, 7.389, 11.458], [4.252, 13.553, 10.362], [0.508, 8.906, 10.145], [8.088, 0.216, 3.685], [3.291, 2.313, 0.792], [7.328, 14.323, 0.12], [4.889, 2.536, 13.746], [3.488, 8.348, 2.971], [9.526, 2.684, 8.198]], "Ge": [[5.266, 6.982, 12.627], [14.159, 6.266, 7.392], [14.349, 7.184, 4.926], [3.243, 7.037, 9.039], [10.491, 10.395, 5.678], [5.513, 0.177, 13.473], [9.34, 11.523, 1.713], [6.439, 5.321, 8.592], [10.631, 0.738, 0.666], [2.953, 8.565, 14.26], [14.33, 6.766, 0.667], [8.674, 7.191, 6.473], [4.755, 1.192, 2.447], [11.372, 11.574, 7.635], [13.314, 13.181, 1.838], [5.186, 8.603, 6.449], [13.887, 3.689, 4.41], [2.845, 0.783, 10.001], [4.212, 1.272, 6.428], [13.088, 12.298, 10.37], [9.785, 13.91, 2.325], [13.947, 4.616, 12.062], [0.465, 0.342, 4.673], [7.365, 6.978, 13.949], [9.114, 10.836, 14.098]], "Te": [[2.287, 14.348, 6.399], [8.474, 2.836, 10.585], [13.918, 11.658, 7.993], [3.484, 10.308, 1.237], [3.455, 13.463, 13.924], [0.398, 2.173, 2.828], [0.663, 4.558, 10.011], [11.782, 13.53, 3.892], [9.535, 6.688, 2.26], [9.055, 0.798, 13.44], [0.799, 13.143, 2.992], [8.116, 10.852, 6.663], [3.588, 10.033, 4.982], [4.529, 2.897, 4.43], [5.1, 5.01, 10.865], [5.736, 6.822, 3.021], [11.587, 14.518, 10.101], [11.912, 2.325, 5.371], [1.959, 11.13, 10.199], [6.478, 0.109, 7.104], [0.49, 8.591, 13.482], [6.539, 11.025, 13.542], [1.2, 8.249, 7.648], [4.273, 13.616, 3.169], [12.853, 5.752, 3.23], [0.959, 4.347, 6.166], [0.21, 4.432, 14.412], [8.343, 4.878, 5.26], [11.163, 4.698, 8.494], [0.24, 0.418, 10.021], [9.279, 8.42, 12.75], [6.403, 0.006, 11.033], [5.138, 12.714, 8.012], [8.186, 4.528, 13.789], [11.993, 2.874, 12.063], [10.303, 13.967, 7.693], [12.89, 10.972, 0.518], [4.538, 6.012, 6.762], [11.819, 6.885, 14.349], [6.848, 11.282, 2.342], [3.663, 2.781, 8.5], [2.641, 2.288, 12.312], [10.979, 3.143, 1.616], [1.855, 6.116, 4.088], [4.716, 9.348, 8.931], [14.201, 2.248, 8.149], [14.261, 9.74, 4.288], [11.147, 7.954, 6.327], [12.724, 6.885, 11.717], [3.769, 6.077, 14.576], [8.147, 7.174, 9.03], [13.025, 0.088, 14.726], [0.312, 12.541, 11.991]]}}, "structure_relaxed_by_dft": {"cubic_cell_side_angstrom": 14.929, "positions_angstrom": {"As": [[7.292, 9.024, 5.221], [7.414, 9.885, 11.522], [10.449, 12.236, 12.415], [11.977, 10.501, 11.472], [7.483, 3.491, 7.435], [8.842, 11.699, 10.553], [7.419, 8.05, 1.592], [8.754, 4.197, 1.754], [7.116, 1.453, 1.67], [13.415, 0.546, 6.375], [10.268, 9.849, 3.32], [6.6, 13.231, 4.168], [10.536, 4.505, 11.245], [1.904, 0.656, 14.425], [10.444, 10.08, 9.539], [4.232, 8.87, 11.979], [12.543, 9.243, 2.513], [2.61, 7.117, 11.146], [4.209, 13.524, 10.399], [0.655, 8.667, 10.83], [8.066, 0.291, 3.623], [3.273, 2.365, 0.733], [7.219, 14.387, 0.189], [4.879, 2.546, 13.77], [3.395, 8.61, 2.912], [9.711, 2.729, 8.159]], "Ge": [[5.425, 6.875, 12.828], [14.362, 6.256, 7.564], [14.459, 7.249, 5.02], [3.306, 7.546, 8.803], [10.54, 10.433, 5.729], [5.526, 0.171, 13.487], [9.455, 11.582, 1.736], [6.538, 5.317, 8.879], [10.664, 0.711, 0.69], [2.964, 8.575, 14.066], [14.408, 6.951, 0.583], [8.555, 7.345, 6.531], [4.765, 1.323, 2.428], [11.483, 11.518, 7.743], [13.327, 13.272, 1.991], [4.944, 8.614, 6.067], [13.946, 3.786, 4.369], [2.884, 0.741, 9.963], [4.159, 1.473, 6.437], [13.21, 12.339, 10.431], [9.801, 14.009, 2.351], [14.11, 4.666, 12.092], [0.379, 0.439, 4.683], [7.406, 6.95, 14.268], [9.29, 10.925, 14.207]], "Te": [[2.252, 14.613, 6.408], [8.879, 2.409, 10.615], [14.034, 11.604, 8.081], [3.507, 10.343, 0.978], [3.455, 13.565, 13.902], [0.313, 2.203, 2.78], [0.763, 4.66, 10.05], [11.756, 13.695, 4.019], [9.556, 6.723, 2.362], [9.071, 0.511, 13.556], [0.733, 13.249, 3.093], [8.168, 11.005, 6.71], [3.676, 10.547, 4.632], [4.582, 3.053, 4.415], [5.549, 4.737, 11.238], [5.575, 6.987, 3.177], [11.738, 14.575, 10.186], [11.957, 2.48, 5.424], [1.977, 11.022, 10.545], [6.382, 0.205, 7.06], [0.429, 8.893, 13.532], [6.7, 11.138, 13.759], [1.155, 8.349, 7.602], [4.273, 13.817, 3.103], [12.951, 5.87, 3.188], [0.984, 4.374, 6.096], [0.279, 4.626, 14.441], [8.148, 4.982, 5.412], [11.289, 4.77, 8.715], [0.26, 0.404, 10.048], [9.246, 8.469, 12.919], [6.39, 14.811, 11.034], [4.962, 12.918, 7.932], [8.146, 4.465, 14.13], [12.304, 2.782, 12.132], [10.266, 13.844, 7.916], [12.889, 11.077, 0.66], [4.523, 5.773, 7.19], [11.907, 6.963, 14.378], [6.935, 11.315, 2.334], [3.658, 2.95, 8.558], [2.634, 2.232, 12.335], [11.158, 3.149, 1.462], [1.876, 6.255, 4.12], [4.855, 9.619, 8.593], [14.347, 2.284, 8.176], [14.29, 9.811, 4.352], [11.101, 7.949, 6.357], [12.647, 6.806, 11.71], [3.775, 6.153, 14.731], [8.131, 7.298, 9.124], [13.038, 14.908, 14.873], [0.302, 12.608, 12.105]]}}, "run_times": ["melt and quench on a learned NEP in LAMMPS, and an anneal on PET-MAD-S 1.6, 6 runs (96 to 104 atoms): 927 to 1,363 s each on 4 vCPUs (AMD EPYC, Intel Xeon).", "r²SCAN+rVV10 relaxation in VASP, 6 runs (96 to 104 atoms): 539 to 1,851 s each on 16 vCPUs (AMD EPYC).", "r²SCAN response to a field in VASP, 4 runs (96 to 104 atoms): 1,573 to 3,068 s each on 16 vCPUs (AMD EPYC, Intel Xeon).", "r²SCAN+rVV10 force constants in VASP, 4 runs (96 to 104 atoms): 568 to 845 s each on 16 vCPUs (AMD EPYC, Intel Xeon).", "r²SCAN+rVV10 elastic constants in VASP, 6 runs (96 to 104 atoms): 710 to 1,545 s each on 16 vCPUs (AMD EPYC, Intel Xeon).", "HSE06 levels in VASP, 4 runs (96 to 104 atoms): 160 to 294 s each on 16 vCPUs (AMD EPYC).", "r²SCAN optical spectrum in VASP, 4 runs (96 to 104 atoms): 364 to 485 s each on 16 vCPUs (AMD EPYC, Intel Xeon)."]}